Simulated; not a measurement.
{"formula": "BaZnP2O7", "space_group": "P-1", "property": "large polarons", "method": {"name": "r²SCAN, by Fröhlich's model and Feynman's solution of it, from the band masses, the Born charges and the vibrations at Γ", "program": "dft", "known_error": "In our tests on six simple semiconductors and halides, the electrons' coupling lay within 20% of the value that follows from measurements in five (listed by Devreese, arXiv:cond-mat/0004497) and was half of it in CuCl (whose measured phonon we took from memory), and holes, edges of d or f bands and compounds of Pb, Bi or Po weren't tested."}, "notes": ["Masses are in electron masses, at the polar phonons' energy from each band edge, and α is the Fröhlich coupling. The model leaves out short-range forces, which can trap a carrier whatever its α.", "Here k is in the reciprocal vectors of the cell that is given.", "The remaining notes are on the crystal's structure and ground state.", "The gap in r²SCAN is typically 20 to 30% too narrow, by our tests."], "caution": "Some of these results are doubtful; see the notes after them.", "values": {"electron_frohlich_coupling": 3.24, "electron_polaron_binding_meV": 156, "electron_polaron_mass_m_e": 1.1, "hole_frohlich_coupling": 11.5, "hole_polaron_binding_meV": null, "hole_polaron_mass_m_e": null, "mean_longitudinal_polar_phonon_meV": 46}, "structure": {"cell": {"a": 5.311, "b": 7.357, "c": 7.595, "alpha": 102.57, "beta": 92.5, "gamma": 94.11}, "sites": [["Ba", "2i", 0.2018, 0.2765, 0.4317], ["Zn", "2i", 0.2007, 0.1119, 0.8946], ["P", "2i", 0.2972, 0.7689, 0.2855], ["P", "2i", 0.2949, 0.6887, 0.8998], ["O", "2i", 0.0677, 0.8857, 0.2974], ["O", "2i", 0.1112, 0.8447, 0.9061], ["O", "2i", 0.2153, 0.5218, 0.7534], ["O", "2i", 0.2702, 0.6275, 0.0901], ["O", "2i", 0.2951, 0.6521, 0.426], ["O", "2i", 0.4315, 0.2311, 0.1031], ["O", "2i", 0.4559, 0.1087, 0.7033]], "relaxed_in": "r²SCAN", "starting_structure": "a measured one from the Crystallography Open Database"}, "ground_state": {"method": "r²SCAN", "program": "dft", "energy_above_hull_meV_per_atom": 0, "magnetic_order": "none"}, "notes_on_the_results": {"notes": ["ε∞ is 2.84 and ε₀ is 8.77, and 1/ε∞ − 1/ε₀, as a mean over directions, is 0.236. The longitudinal polar modes that screen most lie between 19 and 146 meV. One mean stands for them only roughly.", "Electrons, at Γ: the conductivity mass is 0.54, and α uses ⟨√m⟩² = 0.54. Summed over the polar modes, α is 3.24, and with a mean phonon of 46 meV the length √(ħ/2mω) is 12.4 Å. The polaron is bound by 156 meV, and its mass is 1.1.", "Holes, at Γ: the conductivity mass is 5.8, and α uses ⟨√m⟩² = 7.0. Summed over the polar modes, α is 11.53, and with a mean phonon of 46 meV the length √(ħ/2mω) is 3.4 Å. The polaron is bound by 785 meV, and its mass is 3400. With the band's anisotropy, the coupling is taken to add to the polaron's mass as α = 14.01 would in a round band. By direction and band, the masses run from about 3.0 to 23 or more, so one mass stands for them only roughly. The polaron's binding and mass count as no value, since so strongly coupled a carrier may well trap itself and hop, which a large polaron's model doesn't describe. Another valley at the zone-boundary point k = (0.5, −0.5, 0.5), 0.07 eV further from the gap, is left out."]}, "run_times": {"this_property": ["r²SCAN DFPT Γ-point phonons, permittivity and Born charges with their ground state (22 atoms, 36 k-points, further k-points of its own for the field's response): 50 s on 16 vCPUs (AMD EPYC).", "r²SCAN single point with band energies (22 atoms, 36 k-points, bands at 189 k-points): 14 s on 16 vCPUs (AMD EPYC).", "r²SCAN single point with band energies, 3 runs (22 atoms, 36 k-points, bands at 7 k-points): 11 to 15 s each on 4 vCPUs (AMD EPYC), summing to 37 s.", "Together these used 20 vCPU-minutes."]}}